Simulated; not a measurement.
{"formula": "RbEuPSe4", "space_group": "P2_1/m", "property": "effective masses", "method": {"name": "r²SCAN+rVV10 without spin–orbit coupling or phonons, as the bare bands' conductivity masses, averaged over each edge's carriers at 300 K", "program": "The DFT code and BoltzTraP2 26.3.1", "known_error": "We have no test on magnets or on bands as narrow as its holes', whose masses depend strongly on the functional, and whose real carriers often hop as small polarons."}, "notes": ["A carrier's mass is the harmonic mean over directions.", "The distance to the next band is the least at one k-point, among the states within 0.1 eV of the edge.", "The masses are averaged over magnetic domains.", "Spin–orbit coupling on its heavy atoms can change the masses markedly.", "The moments are held in their order, which a real crystal may have lost at 300 K. Another order, even of nearly the same energy, can halve or double a heavy mass.", "Values are capped at 50 mₑ. A heavier mass is only rough, and the interpolation's noise can make it far too light.", "r²SCAN+rVV10 puts europium's filled 4f states too high, so the holes here may be theirs where a real crystal's aren't.", "The remaining notes are on the crystal's structure and ground state.", "r²SCAN can make the volume of a compound of divalent Eu 5% too small.", "r²SCAN puts europium's filled 4f states too high, so the real gap may be much wider than r²SCAN's.", "r²SCAN+rVV10 can choose the wrong magnetic order, or give one to a crystal that really has none."], "caution": "Some of these results are doubtful; see the notes after them.", "values": {"electron_mass_mₑ": 1.0, "electron_masses_by_direction_mₑ": {"along b": 0.72, "at 11° from [10−1]": 1.1, "at 8° from [101]": 1.6}, "electron_density_of_states_mass_mₑ": 1.2, "effective_density_of_conduction_states_at_300_K_per_cm3": 3.1e+19, "distance_to_the_next_conduction_band_of_its_spin_eV": 0.3, "hole_mass_mₑ": "over 50", "hole_masses_by_direction_mₑ": {"along b": "over 50", "along a": "over 50", "normal to the ab plane": "over 50"}, "hole_density_of_states_mass_mₑ": 40, "effective_density_of_valence_states_at_300_K_per_cm3": 6.5e+21, "distance_to_the_next_valence_band_of_its_spin_eV": 0.0}, "structure": {"cell": {"a": 6.745, "b": 6.962, "c": 9.283, "beta": 108.65}, "sites": [["Rb", "2e", 0.2212, 0.25, 0.4283], ["Eu", "2e", 0.273, 0.25, 0.9544], ["P", "2e", 0.6956, 0.25, 0.8091], ["Se", "2e", 0.8779, 0.25, 0.0544], ["Se", "2e", 0.8957, 0.25, 0.6628], ["Se", "4f", 0.4867, 0.5038, 0.7657]], "relaxed_in": "r²SCAN+rVV10", "starting_structure": "a calculated one, made by putting other elements into a structure from the Materials Project or the Crystallography Open Database and relaxing it with the learned potential PET-OMat"}, "ground_state": {"method": "r²SCAN+rVV10", "program": "dft", "energy_above_hull_meV_per_atom": 4, "magnetic_order": "antiferromagnetic", "kind_of_order_is_decided_in_this_method": false}, "notes_on_the_results": {"notes": ["Holes: 180 mₑ along b, 350 along a and 1300 normal to the ab plane, with a harmonic mean of 320. Their density-of-states mass, with all bands and valleys, is 40.5 mₑ. At the edge's own wavevector, the next band of its spin lies 0.02 eV lower. Among the states within 0.1 eV of the edge, that vertical distance falls to zero.", "The gap of these bands, 0.15 eV, is well under HSE06's, 1.55, so their edges may be other states than the real ones, or have other shapes.", "The magnetic cell is twice as large as the crystal's primitive cell. That folds the bands, so the next band can be the same one, brought from another wavevector.", "The remaining notes are on the crystal's structure and ground state.", "The magnetic order is undecided, since the lowest states are too close to rank with confidence."]}, "run_times": {"this_property": ["r²SCAN+rVV10 single point with band energies, 7 runs (28 atoms, 120 k-points, spin-polarised): from 56 s (bands at 1 k-point) to 21 min (bands at 320 k-points) on 16 vCPUs, summing to 61 min.", "BoltzTraP2, band interpolation and Boltzmann transport (28 atoms, 32 bands, 617 irreducible k-points): 33 s on 4 vCPUs (Intel Xeon).", "Together these used 16 vCPU-hours."]}}